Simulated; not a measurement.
{"formula": "AuRhF6", "space_group": "C2/m", "property": "magnetic ground state among collinear orders", "method": {"name": "r²SCAN+rVV10", "program": "dft", "known_error": "On insulators without a U in our tests, it told rightly whether a magnet has a net moment or is an antiferromagnet in 124 of 135, missed measured ordered moments by 0.4 μB on average, and gave an order to 9 of 22 that really have none. Its competing phases and elements may have used any of our builds. Put on one zero, their energies agreed within 0.13 meV per atom in nine of ten, but about one magnetic run in fifty ended in another state."}, "notes": ["The values leave out spin–orbit coupling."], "caution": "Some of these results are doubtful; see the notes after them.", "structure": {"cell": {"a": 5.124, "b": 7.835, "c": 5.096, "beta": 95.86}, "sites": [["Au", "2a", 0, 0, 0], ["Rh", "2d", 0, 0.5, 0.5], ["F", "4i", 0.178, 0, 0.6744], ["F", "8j", 0.1743, 0.3416, 0.7465]], "relaxed_in": "r²SCAN+rVV10", "starting_structure": "a calculated one from the Alexandria database"}, "values": {"magnetic_order": "none", "kind_of_order_is_decided_in_this_method": true, "net_moment_μB_per_formula_unit": 0.0}, "ground_state": {"method": "r²SCAN+rVV10", "program": "dft", "energy_above_hull_meV_per_atom": 102}, "notes_on_the_results": {"notes": ["No lower state came from starting with parallel or opposed spins.", "In r²SCAN+rVV10, a gap as narrow as this crystal's is often half the real one, or less."]}}